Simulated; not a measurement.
{"formula": "LaMgAuP2", "space_group": "P3m1", "property": "spin–orbit splittings at the band edges", "method": {"name": "r²SCAN with spin–orbit coupling", "program": "dft", "known_error": "In our tests on 11 semiconductors with no atom heavier than tellurium, r²SCAN's split-off energies were typically 5% under the measured ones (in Carrier and Wei, arXiv:cond-mat/0403409), while its gaps are usually too narrow, and its spin splittings have had only one test against measurement (Sakano et al., arXiv:1205.3005)."}, "notes": ["The bands, and so the gap, were made self-consistent with spin–orbit coupling, with no atom moved.", "Coordinates of k are in the reciprocal axes of the conventional cell."], "structure": {"cell": {"a": 4.243, "c": 6.985}, "sites": [["La", "1a", 0, 0, 0], ["Mg", "1b", "1/3", "2/3", 0.4005], ["Au", "1c", "2/3", "1/3", 0.664], ["P", "1b", "1/3", "2/3", 0.7658], ["P", "1c", "2/3", "1/3", 0.2674]], "relaxed_in": "r²SCAN", "starting_structure": "a calculated one, made by putting other elements into a structure from the Materials Project or the Crystallography Open Database and relaxing it with the learned potential PET-OMat"}, "values": {"r²SCAN_gap_without_the_coupling_eV": 0.61, "r²SCAN_gap_with_the_coupling_eV": 0.56, "valence_top_at": "near k = (0.01, 0, 0)", "conduction_bottom_at": "near k = (0.49, 0.01, 0.49)", "valence_spin_splitting_meV": 27, "valence_spin_splitting_coefficient_α_eV_Å": 0.63, "conduction_spin_splitting_meV": 4, "conduction_spin_splitting_coefficient_α_eV_Å": 0.21}, "ground_state": {"method": "r²SCAN", "program": "dft", "energy_above_hull_meV_per_atom": 0, "magnetic_order": "none"}, "notes_on_the_results": {"notes": ["Without the coupling, neither edge is a threefold level that lies clear of the other bands, so no split-off energy is given.", "Spins at the valence edge: the band's two branches lie 27 meV apart. The edge lies 0.024 Å⁻¹ from Γ, where time reversal makes them meet, and 8.0 meV higher than the band there. Near Γ they part by 2αk, with a linear coefficient α of 0.63 eV Å across [0 0 1] and next to nothing along it. The two branches carry next to no spin.", "Spins at the conduction edge: the band's two branches lie 4.5 meV apart. The edge lies 0.015 Å⁻¹ from L, where time reversal makes them meet, and under 1 meV lower than the band there. Near L they part by 2αk, with a linear coefficient α of 0.21 eV Å roughly across [3 1 1] and next to nothing along it. The spins mix Rashba's pattern with Dresselhaus's. Their component along any one axis makes up at most 56% of their squared length, with each direction of k weighted by its splitting squared. By the same measure, Rashba's pattern makes up 43%. The points that are equivalent to it, or nearly, have other axes, and over them all the share is 48%.", "The remaining notes are on the crystal's structure and ground state.", "At its size, the gap in r²SCAN is typically 20 to 40% too narrow, by our tests, and can be under half the real one."]}, "run_times": {"this_property": ["r²SCAN+SOC single point with band energies (5 atoms, 196 k-points, with a search for the band edges over many further k-points): 6 s on 16 vCPUs (AMD EPYC)."]}}